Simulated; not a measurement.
{"formula": "Nb5B2S2", "space_group": "Cmce", "property": "electric field gradients and quadrupole couplings", "method": {"name": "r²SCAN", "program": "dft", "known_error": "In our tests on 74 crystals, 83 quadrupole couplings of various elements lay typically 10% from the measured ones, and within 25% four times in five, though small ones can be far off."}, "notes": ["The gradients are for atoms at rest. Vzz is the tensor's principal value of largest size. A coupling is the size of eQVzz/h, for the isotope's tabulated quadrupole moment Q (Stone, IAEA, INDC(NDS)-0833, 2021). A site's number counts its element's sites in the structure's order."], "caution": "Some of these results are doubtful; see the notes after them.", "structure": {"cell": {"a": 12.896, "b": 6.25, "c": 6.231}, "sites": [["Nb", "4a", 0, 0, 0], ["Nb", "16g", 0.1235, 0.1719, 0.3272], ["B", "8f", 0, 0.1078, 0.6089], ["S", "8d", 0.2086, 0, 0]], "relaxed_in": "r²SCAN", "starting_structure": "a calculated one from the Alexandria database"}, "values": {"sites": {"Nb1": {"Vzz_1e21_V_per_m2": 14.0, "asymmetry": 0.03, "isotope": "93Nb", "quadrupole_coupling_size_MHz": 108, "highest_NQR_line_MHz": 18.1}, "Nb2": {"Vzz_1e21_V_per_m2": -3.17, "asymmetry": 0.84, "isotope": "93Nb", "quadrupole_coupling_size_MHz": 24.5, "highest_NQR_line_MHz": 3.85}, "B": {"Vzz_1e21_V_per_m2": 0.35, "asymmetry": 0.46, "Vzz_axis": "towards a neighbouring B", "isotope": "11B", "quadrupole_coupling_size_MHz": 0.348, "highest_NQR_line_MHz": 0.18}, "S": {"Vzz_1e21_V_per_m2": 3.88, "asymmetry": 0.66, "isotope": "33S", "quadrupole_coupling_size_MHz": 6.52, "highest_NQR_line_MHz": 3.49}}}, "ground_state": {"method": "r²SCAN", "program": "dft", "energy_above_hull_meV_per_atom": 98, "magnetic_order": "none"}, "notes_on_the_results": {"notes": ["By Löwdin's projections, B's p orbital along the axis of Vzz holds 0.82 electrons, and the two across it 0.91 each on average. These counts move charge from anions to cations, so they compare only between sites with like neighbours, and to about 0.03 electron. In our tests an imbalance of under 0.2 electron followed the gradient poorly.", "At Nb1, Nb2 and S, a coarser mesh of k-points may change the gradient by up to a quarter, or by 0.04 × 10²¹ V/m² where it is small.", "Where the asymmetry is near 1, Vzz's sign and axis say little."]}, "run_times": {"this_property": ["r²SCAN single point with electric field gradients, 2 runs (18 atoms): 6 s (360 k-points) and 15 s (720 k-points) on 16 vCPUs (AMD EPYC).", "r²SCAN single point (18 atoms, 360 k-points): 22 s on 16 vCPUs (Intel Xeon).", "Together these used 11 vCPU-minutes."]}}